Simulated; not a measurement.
{"formula": "Y2O3", "space_group": "Ia-3", "property": "point defect", "of": {"defect": "Ba on Y's site", "site": ["Y", "8a", 0, 0, 0]}, "method": {"name": "HSE06 supercell at one k-point, with the atoms relaxed from where r²SCAN left them after a search in PBEsol, and corrected for its size, with r²SCAN's changes of energy in a larger supercell of 160 atoms", "program": "VASP 6.6.1, with our DFT code for the band gap and the permittivities, and pydefect 0.10.1 for the correction", "known_error": "Only two deep acceptors' levels were checked, which were 0.06 and 0.13 eV deeper than measured; it binds localised holes less deeply than our study in r²SCAN, by up to 2 eV in the widest gaps; those tests had no larger supercell and no relaxation in the hybrid. This method failed a later check on impurities of many sorts, though it would have passed without the cases in Ge. It missed 11 of 52 measured levels, and we allowed at most a fifth. With each missed one put at a band edge, it was off by 17% of the gap on average, and a guess of mid-gap by 24%. That leaves out 54 more, which it hadn't settled or hadn't been run for. Of the 33 in hosts other than Ge it missed 2, and was off by 9%, against that guess's 24%."}, "notes": ["This Ba has no valence electron left to give once the defect's charge is −1, so at +1 the further holes are on the host's atoms. Only the nearest neighbours are listed, so longer bonds may be left out. An element's sites are numbered in the order in which the structure lists them.", "The remaining notes are on the crystal's structure and ground state.", "The gap in r²SCAN is typically 20 to 30% too narrow, by our tests."], "caution": "Some of these results are doubtful; see the notes after them.", "structure": {"cell": {"a": 10.61}, "sites": [["Y", "8a", 0, 0, 0], ["Y", "24d", 0.2826, 0, 0.25], ["O", "48e", 0.0983, 0.1408, 0.6299]], "relaxed_in": "r²SCAN", "starting_structure": "a measured one from the Crystallography Open Database"}, "values": {"host_band_gap_eV": 5.65, "stable_charges": [1, 0, -1], "further_charges_may_be_stable": true, "transition_levels": [{"charges": "+1/0", "above_valence_band_eV": 0.18, "below_conduction_band_eV": 5.48}, {"charges": "0/-1", "above_valence_band_eV": 0.78, "below_conduction_band_eV": 4.87}], "capture_of_a_carrier": {"charge_before": 0, "captures": "electron", "zero_phonon_line_eV": 4.87, "relaxation_energy_eV": 1.37, "mean_phonon_energy_meV": 52, "huang_rhys_factor": 26.2, "classical_barrier_to_nonradiative_capture_eV": 2.24, "emission_peak_if_radiative_eV": 3.5, "emission_width_at_300_K_eV": 0.72}}, "ground_state": {"method": "r²SCAN", "program": "our DFT code", "energy_above_hull_meV_per_atom": 0, "magnetic_order": "none"}, "notes_on_the_results": {"notes": ["Charges from +1 to −1 were calculated, in a supercell of 80 atoms whose images lie 10.6 Å apart. There, at one mean-value k-point, away from Γ, VASP relaxed 50 defect structures with PBEsol, and then, with r²SCAN, the best at each charge that the defect held. A relaxation stops, often at its first step in the second functional, once it is predicted to gain under 4 meV more in the first or 8 meV in the second, and that gain is counted. One that runs out of steps may have up to 50 meV left. The size correction (after Kumagai and Oba) uses a static permittivity of 12.8. Each of two sites of Y had its own search through the charges. The numbers here are for the site Y1, on which the defect costs least in r²SCAN, to within 0.05 eV, at a charge of 0.", "VASP then relaxed the perfect cell and four of the defect's structures in HSE06, on the same lattice. The perfect cell's atoms moved by up to 0.01 Å, which gained 0.01 eV, and the defect's structures were given the same moves beforehand. The valence-band top is the perfect cell's highest level, moved by r²SCAN's step from its k-point to the true top, and the gap of 5.7 eV is HSE06's by our DFT code.", "With r²SCAN, VASP also relaxed the states that are stable or nearly so in a larger supercell, of 160 atoms whose images lie 15.0 Å apart, and corrected them likewise. That changed their energies by +0.04 eV at 0 and −0.01 eV at −1. HSE06 wasn't run in that cell, and its energies at those charges are given the same changes.", "As the Fermi level rises through the gap, the defect's charge goes from +1 to 0, then −1. (+1/0) lies 0.18 eV above the valence-band top and 5.48 eV below the conduction-band bottom. (0/−1) lies 0.78 eV above the valence-band top and 4.87 eV below the conduction-band bottom.", "Counting from the valence-band top, the study from r²SCAN's energies, in the same gap, has (0/−1) at 1.14 eV. That study's energy at a charge of 0 isn't plain r²SCAN's, whose self-interaction tends to spread a carrier. The trapped hole's energy is taken from its orbital, as calculated in the same structure without that carrier.", "At a charge of −1, it has 6 O at 2.58 Å, where Y had 6 O at 2.29 Å. At a charge of 0, with one unpaired electron and 87% of the atoms' spin on two O, it has 6 O at 2.56 to 2.67 Å, where Y had 6 O at 2.29 Å. At a charge of +1, it has 6 O at 2.48 to 2.72 Å, where Y had 6 O at 2.29 Å, and lies 0.7 Å off the site, and one O atom has moved 1.5 Å off its site, and two O have formed a bond of 1.50 Å.", "The defect's own relaxation in HSE06 gained 0.03 eV at +1, 0.01 eV at 0 and 0.01 eV at −1. With self-interaction taken out, the study in r²SCAN traps a hole 1.14 eV from the valence-band top, at a charge of 0. Methods can differ by half an eV or more on such a carrier, even on one structure.", "At a charge of 0 the defect can capture an electron from the conduction-band bottom, which frees 4.87 eV. The atoms then move, by 2.9 amu^½ Å in mass-weighted distance, and give 1.37 eV to phonons, so the emission peaks at 3.50 eV. Of that relaxation, 0.31 eV is the correction for the cell's size, mostly for the ions' polarisation beyond it. The motion and its forces are only those within the cell. By the forces that set off that motion, the phonons' mean energy is 52 meV, and so the Huang–Rhys factor is 26. That makes the band 0.63 eV wide at half its height in the cold, and 0.72 eV at 300 K. The two states' parabolas cross 2.2 eV up, which is the classical barrier to capture without light. Any error in HSE06's gap passes into these energies. Stiff modes rule the phonons' mean energy, so the Huang–Rhys factor is a lower bound. In our one test, HSE06 put the emission of C in GaN 0.6 eV too low.", "The levels on the other site are only for information, and are from r²SCAN's energies in the first supercell, counted from HSE06's valence-band top. On Y2 it costs 0.21 eV more in mid-gap, and has (+2/0) unsettled at 0.22 eV; (0/−1) at 1.24 eV.", "No starting structure put a second hole into the first one's distortion, so a state with two may lie lower than any here, which would deepen its level or add one.", "In the study in r²SCAN, the last hole at a charge of +1 is bound hardly more deeply, if at all, than one that traps itself in the perfect crystal, which gains 0.51 eV with its self-interaction avoided. So it may belong or pass to the host, and that charge may not be stable. HSE06 often makes so wide a gap too narrow, by a few tenths of an eV or, in the widest, by over 2 eV, so levels may lie further from one edge or both than is given, and one just inside the true gap may be missed.", "The functionals r²SCAN, HSE06 and DD-RSH-CAM agree that this defect can turn negative (an acceptor level), but not on whether it can also turn positive (a donor level): in r²SCAN it is stable at a charge of 0 and −1; in HSE06 and DD-RSH-CAM at +1, 0 and −1. A level counts here however deep it is, and needn't dope the crystal. Further charges may be stable in each. Of the levels that can be compared, (0/−1) differs most: r²SCAN, HSE06 and DD-RSH-CAM put it 20%, 14% and 29% of the way up their gaps, and differ by 15% of the gap. These results aren't independent: each hybrid starts from r²SCAN's structures and spins and tries no other charge, and r²SCAN takes HSE06's band edges.", "Across a series of dopants on Y's site in this crystal, r²SCAN, HSE06 and DD-RSH-CAM mostly agree on the trend of the levels that all three give as values. Among 10 dopants, 11 pairs of those levels have the same charges and lie at least 5% of the gap apart in some functional, and all three put 9 of these pairs in the same order. That leaves out any level that one of them doesn't settle, on which they may agree less. On whether a dopant can turn positive, negative, both or neither anywhere in the gap, they agree for 6 of the 8 whose stable charges all three give.", "The remaining notes are on the crystal's structure and ground state.", "Only estimates put some other structures of this formula higher, so one may still be lower. They rest partly on a stored DFT result in ABINIT's r²SCAN, shifted by a fit to the scale of our DFT code's r²SCAN, and partly on structures that a learned potential relaxed, and DFT didn't."]}, "run_times": {"this_property": ["Our DFT code, r²SCAN single point (40 atoms, 3×3×3 k-mesh): 11 s on 4 vCPUs (Intel Xeon 6975P-C).", "Our DFT code, HSE06 single point with band energies (40 atoms, 2×2×2 k-mesh, bands at 2 k-points): 1.7 min on 16 vCPUs (AMD EPYC).", "Our DFT code, r²SCAN single point with band energies (40 atoms, 32 k-points, bands at 4 k-points): 79 s on 4 vCPUs (AMD EPYC 7R43).", "Our DFT code, r²SCAN DFPT Γ-point phonons, permittivity and Born charges with their ground state (40 atoms, 3×3×3 k-mesh, further k-points of its own for the field's response): 6 s on one H100 GPU.", "pydefect, finite-size charge corrections, 67 runs: 2 to 6 s each on 4 vCPUs, summing to 2.6 min.", "Its runs, timed or not, include those on the perfect crystal, and the semilocal search for the defect's structures."]}}